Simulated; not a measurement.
{"formula": "ScMgIr2", "space_group": "P4/mmm", "property": "Mössbauer parameters", "of": {"nucleus": "193Ir"}, "method": {"name": "r²SCAN", "program": "dft", "known_error": "These runs use's own PAW data, which differ from the ground state's."}, "notes": ["Spin–orbit coupling is left out, which can move the gradients at and beside Ir. In our tests it moved some heavy elements' by next to nothing, and Bi's in Bi₂Se₃ by over half."], "structure": {"cell": {"a": 4.422, "c": 3.194}, "sites": [["Sc", "1a", 0, 0, 0], ["Mg", "1c", 0.5, 0.5, 0], ["Ir", "2e", 0, 0.5, 0.5]], "relaxed_in": "r²SCAN", "starting_structure": "a calculated one from the Open Quantum Materials Database"}, "values": {"sites": {"Ir": {"isomer_shift_mm_per_s": 0.45, "quadrupole_splitting_mm_per_s": -1.72, "Vzz_1e21_V_per_m2": -10.8, "asymmetry": 0.43, "Vzz_axis": "at right angles to c"}}}, "ground_state": {"method": "r²SCAN", "program": "dft", "energy_above_hull_meV_per_atom": 11, "magnetic_order": "none"}, "notes_on_the_results": {"notes": ["The parameters are for atoms at rest. Velocities are for the γ ray of 73 keV. The splitting has the sign of eQVzz, for the ground level's tabulated quadrupole moment Q of +751 mb (Stone, IAEA, INDC(NDS)-0833, 2021).", "By Löwdin's projections in the DFT code, Ir's d orbitals hold 8.34 electrons, and dxy + dx²−y² − (dxz + dyz)/2 − dz² is −0.11, with z along the axis of Vzz. These counts move charge from anions to cations, so they compare only between sites with like neighbours, and to about 0.03 electron. A positive imbalance makes Vzz more positive, but uneven p orbitals, which aren't counted, often outweigh it.", "The isomer shift is against Ir metal, from the density at the nucleus by a straight line that is fitted to the measured shifts of 7 sites. So few sites make the known error itself unsure, and five of them are complex ions, which we calculated in salts of our own choice."]}, "run_times": {"this_property": ["r²SCAN single point with electric field gradients (4 atoms, 15,552 k-points): 93 s on 4 vCPUs (Intel Xeon).", "r²SCAN single point with electric field gradients on a coarser k-mesh as a check (4 atoms, 6,084 k-points): 41 s on 4 vCPUs (Intel Xeon).", "r²SCAN single point (4 atoms, 3,328 k-points): 28 s on 4 vCPUs (Intel Xeon).", "Together these used 11 vCPU-minutes."]}}